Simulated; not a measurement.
{"formula": "Ca2PbVCl8", "space_group": "P2/m", "property": "effective masses", "method": {"name": "r²SCAN+U+rVV10 without spin–orbit coupling or phonons, as the bare bands' conductivity masses, averaged over each edge's carriers at 300 K", "program": "The DFT code and BoltzTraP2 26.3.1"}, "notes": ["A carrier's mass is the harmonic mean over directions.", "The distance to the next band is the least at one k-point, among the states within 0.1 eV of the edge.", "Spin–orbit coupling on its heavy atoms can change the masses markedly.", "The moments are held in their order, which a real crystal may have lost at 300 K. Another order, even of nearly the same energy, can halve or double a heavy mass.", "Values are capped at 50 mₑ. A heavier mass is only rough, and the interpolation's noise can make it far too light.", "These masses can depend strongly on the U, and with the same U two codes differed by a quarter in one of our tests. Real carriers in such a crystal may hop as small polarons, which are left out.", "The remaining notes are on the crystal's structure and ground state.", "In our tests on five chlorides and bromides, the gap in r²SCAN with a U was up to 1.5 eV too narrow.", "With spin–orbit coupling a gap in r²SCAN+U+rVV10 is usually too narrow, so it needn't be nearer the real one than the gap without.", "r²SCAN+U+rVV10 can choose the wrong magnetic order, or give one to a crystal that really has none."], "caution": "Some of these results are doubtful; see the notes after them.", "values": {"electron_mass_mₑ": 3.8, "electron_masses_by_direction_mₑ": {"at 5° from the normal to the ab plane": 1.9, "along b": 5.4, "at 5° from a": 14}, "electron_density_of_states_mass_mₑ": 3.8, "effective_density_of_conduction_states_at_300_K_per_cm3": 1.8e+20, "distance_to_the_next_conduction_band_of_its_spin_eV": 0.0, "hole_mass_mₑ": "over 50", "hole_masses_by_direction_mₑ": {"along c": 39, "along b": "over 50", "along a": "over 50"}, "hole_density_of_states_mass_mₑ": 20, "effective_density_of_valence_states_at_300_K_per_cm3": 2.2e+21, "distance_to_the_next_valence_band_of_its_spin_eV": 0.01}, "structure": {"cell": {"a": 6.095, "b": 8.22, "c": 6.373, "beta": 90.1}, "sites": [["Ca", "2i", 0, 0.2618, 0], ["Pb", "1g", 0.5, 0, 0.5], ["V", "1h", 0.5, 0.5, 0.5], ["Cl", "2m", 0.235, 0, 0.8647], ["Cl", "2n", 0.2544, 0.5, 0.8243], ["Cl", "4o", 0.264, 0.28, 0.3459]], "relaxed_in": "r²SCAN+U+rVV10 (U = 1 eV on V)", "starting_structure": "a calculated one from the Alexandria database"}, "ground_state": {"method": "r²SCAN+U+rVV10", "program": "dft", "energy_above_hull_meV_per_atom": 49, "magnetic_order": "antiferromagnetic", "kind_of_order_is_decided_in_this_method": false}, "notes_on_the_results": {"notes": ["Holes: 39.2 mₑ along c, 77 along b and 230 along a, with a harmonic mean of 70. Their density-of-states mass, with all bands and valleys, is 19.6 mₑ. At the edge's own wavevector, the next band of its spin lies 0.06 eV lower. Among the states within 0.1 eV of the edge, that vertical distance falls to about 0.01 eV.", "The magnetic cell is twice as large as the crystal's primitive cell. That folds the bands, so the next band can be the same one, brought from another wavevector.", "The remaining notes are on the crystal's structure and ground state.", "The magnetic order is undecided, since the lowest states are too close to rank with confidence.", "The gap depends on the order: in r²SCAN+U+rVV10 and on the same k-points, another state, with a net moment of 3.0 μB per formula unit, has a gap that is 0.15 eV narrower."], "on_the_method": {"known_error": "We have no test on magnets or on bands as narrow as its electrons' and holes', whose masses depend strongly on the functional and the U, and whose real carriers often hop as small polarons."}}, "run_times": {"this_property": ["r²SCAN+U+rVV10 single point with band energies, 6 runs (24 atoms, 54 k-points, spin-polarised): from 25 s (bands at 9 k-points) to 4.8 min (bands at 320 k-points) on 16 vCPUs, summing to 13 min.", "BoltzTraP2, band interpolation and Boltzmann transport (24 atoms, 12 bands, 370 irreducible k-points): 8 s on 4 vCPUs (AMD EPYC).", "Together these used 3.4 vCPU-hours."]}}